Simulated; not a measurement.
{"formula": "KPuVBr6", "space_group": "P-31c", "property": "electric field gradients and quadrupole couplings", "method": {"name": "r²SCAN+U (U = 1 eV on Pu and 1 eV on V)", "program": "dft", "known_error": "In our tests on 74 crystals, none a known magnet or with a U, 83 quadrupole couplings lay typically 10% from the measured ones, but small ones can be far off, and in four salts with nearly degenerate d orbitals Fe's Mössbauer splittings were mostly 1.6 to 3 times too large."}, "notes": ["The gradients are for atoms at rest. Vzz is the tensor's principal value of largest size. A coupling is the size of eQVzz/h, for the isotope's tabulated quadrupole moment Q (Stone, IAEA, INDC(NDS)-0833, 2021).", "Spin–orbit coupling is left out, which can move the gradients at and beside Pu. In our tests it moved some heavy elements' by next to nothing, and Bi's in Bi₂Se₃ by over half.", "The remaining notes are on the crystal's structure and ground state.", "In our tests on five chlorides and bromides, the gap in r²SCAN with a U was up to 1.5 eV too narrow.", "r²SCAN+U can choose the wrong magnetic order, or give one to a crystal that really has none."], "caution": "Some of these results are doubtful; see the notes after them.", "structure": {"cell": {"a": 7.179, "c": 14.284}, "sites": [["K", "2b", 0, 0, 0], ["Pu", "2c", "1/3", "2/3", 0.25], ["V", "2d", "2/3", "1/3", 0.25], ["Br", "12i", 0.0234, 0.3747, 0.64]], "relaxed_in": "r²SCAN+U (U = 1 eV on Pu and 1 eV on V)", "starting_structure": "a calculated one from the Alexandria database"}, "values": {"sites": {"K": {"Vzz_1e21_V_per_m2": -0.52, "asymmetry": 0.21, "isotope": "39K", "quadrupole_coupling_size_MHz": 0.751, "highest_NQR_line_MHz": 0.378}, "Pu": {"Vzz_1e21_V_per_m2": null}, "V": {"Vzz_1e21_V_per_m2": -0.189, "asymmetry": 0.82, "isotope": "51V", "quadrupole_coupling_size_MHz": 0.238, "highest_NQR_line_MHz": 0.047}, "Br": {"Vzz_1e21_V_per_m2": -12.5, "asymmetry": 0.46, "isotope": "79Br", "quadrupole_coupling_size_MHz": 93.0, "highest_NQR_line_MHz": 48.1}}}, "ground_state": {"method": "r²SCAN+U", "program": "dft", "energy_above_hull_meV_per_atom": 26, "magnetic_order": "ferromagnetic", "kind_of_order_is_decided_in_this_method": false}, "notes_on_the_results": {"notes": ["In 10²¹ V/m², Vzz comes out as +10.1 (asymmetry 0.26) at Pu. That isn't given as a value, since the f shell may be partly filled, and this calculation can't be relied on for which of its orbitals are filled.", "By Löwdin's projections, Br's p orbital along the axis of Vzz holds 1.89 electrons, and the two across it 1.79 each on average. These counts move charge from anions to cations, so they compare only between sites with like neighbours, and to about 0.03 electron. In our tests an imbalance of under 0.2 electron followed the gradient poorly.", "The gradients are those of the magnetic state, whose order, uneven filling of the orbitals or slight distortion can give a site a gradient or an asymmetry that the structure's symmetry forbids. Where it makes a site's atoms differ, the largest is given. Vzz runs from −12.5 to −11.1 at Br. An NQR line leaves out the hyperfine field of that order, which would split it.", "Where the asymmetry is near 1, Vzz's sign and axis say little.", "The remaining notes are on the crystal's structure and ground state.", "The ground state's moments on plutonium are the spins alone, without the orbital moments that spin–orbit coupling brings. The real moments on plutonium, and their order, may be quite different, or they may vanish.", "The magnetic order is undecided, since the lowest states are too close to rank with confidence.", "An order of the f orbitals shifts atoms by up to 0.02 Å, which is averaged out in the structure that is given.", "The electrons with a U may settle in several states, and this is the lowest that a search found in this cell."]}, "run_times": {"this_property": ["r²SCAN+U single point with electric field gradients (18 atoms, 75 k-points, spin-polarised): 2.1 min on 16 vCPUs (Intel Xeon).", "r²SCAN+U single point (18 atoms, 75 k-points, spin-polarised): 93 s on 16 vCPUs (Intel Xeon).", "Together these used 59 vCPU-minutes."]}}